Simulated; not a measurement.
{"formula": "OsS2", "space_group": "Pa-3", "property": "orbital make-up of the electronic states", "method": {"name": "r²SCAN, with Löwdin's projections of the states", "program": "our DFT code", "known_error": "In our tests on 61 crystals, our DFT code and VASP agreed within 0.05 eV on a centre and 1 point on a share nine times in ten, but another choice of orbitals often changes a share by 10 to 60% of itself, and typically moves a centre by 0.1 eV, or by 0.3 for an early metal's d and 0.7 for a metal's p."}, "notes": ["Our DFT code projects the states on free atoms' orbitals, made orthogonal by Löwdin's method, and our own script averages over energy, so counts and shares are approximate.", "A shell's centre is the mean energy of the middle 80% of its filled states, over all its element's atoms, and its marks are the means around their 10% and 90% points. Its count includes its share of the bonds, so a formally empty shell has one too.", "Energies are from the valence-band top, and states are counted down to −12 eV, or −17 for S 3p. A shell may have gaps between its marks, so its centre is a mean and needn't be a level. Weight in a distant band can pull a mark far out, and the centre too.", "The shares of the highest filled and the lowest empty state are means over any states that are degenerate with them. Those within 0.3 eV can differ, since a flatter band nearby can outweigh that state.", "The rest of the states lies in shells that aren't named, such as most elements' outer s, or in no orbital, as between the atoms. Most metals' empty p shells aren't projected on, so their neighbours' counts and shares take in part of that weight.", "These states are calculated without spin–orbit coupling, which would split Os 5d, and could mix or swap the make-up of the band edges.", "The remaining notes are on the crystal's structure and ground state.", "The ground state's two gaps alone don't show whether spin–orbit coupling has inverted the bands."], "caution": "The crystal's structure or ground state is in some doubt; see the notes after the results.", "structure": {"cell": {"a": 5.639}, "sites": [["Os", "4a", 0, 0, 0], ["S", "8c", 0.385, 0.385, 0.385]], "relaxed_in": "r²SCAN", "starting_structure": "a measured one from the Crystallography Open Database"}, "values": {"filled_shells": {"Os 5d": {"electrons_per_atom": 6.9, "centre_eV": -2.08, "lower_mark_eV": -6.1, "upper_mark_eV": -0.4}, "S 3p": {"electrons_per_atom": 4.2, "centre_eV": -4.89, "lower_mark_eV": -7.8, "upper_mark_eV": -1.6}}, "shares_within_0.3_eV_of_the_valence_band_top_percent": {"Os 5d": 77, "S 3p": 18, "the rest": 5}, "shares_within_0.3_eV_of_the_conduction_band_bottom_percent": {"S 3p": 81, "Os 5d": 7, "the rest": 12}, "shares_of_the_highest_filled_state_percent": {"Os 5d": 78, "S 3p": 16, "the rest": 6}, "shares_of_the_lowest_empty_state_percent": {"S 3p": 89, "the rest": 11}}, "ground_state": {"method": "r²SCAN", "program": "our DFT code", "energy_above_hull_meV_per_atom": 0, "magnetic_order": "none"}, "notes_on_the_results": {"notes": ["The remaining notes are on the crystal's structure and ground state.", "Learned potentials relaxed some other structures of this formula and put them higher, and DFT didn't calculate them, so one may still be lower.", "In r²SCAN, a gap as narrow as this crystal's is often half the real one, or less."]}, "run_times": {"this_property": ["Our DFT code, r²SCAN single point with density of states (12 atoms, 5×5×5 k-mesh, 10×10×10 k-mesh for the density of states): 7 s on 16 vCPUs (AMD EPYC)."]}}